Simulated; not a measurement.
{"formula": "La3PdGa5O14", "space_group": "P321", "property": "Seebeck coefficient against doping and temperature", "of": {"carriers": "electrons"}, "method": {"name": "Boltzmann equation at a constant relaxation time, on r²SCAN's bands with spin–orbit coupling", "program": "The DFT code and BoltzTraP2 26.3.1", "known_error": "In our only tests with gaps over 1 eV in r²SCAN, on three oxides and TiCoSb, whose gaps reach 2.2 eV, it fell short of all 14 measured coefficients, typically by a third."}, "notes": ["BoltzTraP2 interpolated the bands from 113 k-points that symmetry leaves distinct, and misses further points near the edges by about 2 meV.", "Each mass is that of one parabolic band with as many electrons and the same conductivity or Seebeck coefficient.", "While one sign of carrier conducts, the coefficient depends on how the relaxation time changes with energy, and not on its length. The second set of values has scattering in proportion to the density of states, which in doped crystals missed measurements by more, nearly always falling short, and sometimes had the wrong sign.", "Doping only moves the Fermi level in the static crystal's bands, which is crude at 10²¹ per cm³. Phonon drag and polarons are left out, and whether the crystal can be so doped or so heated isn't calculated.", "The remaining notes are on the crystal's structure and ground state.", "In our tests on compounds of Rh, Ir, Pd, Pt or Au with oxygen or a halogen, the gap in r²SCAN was typically 30 to 50% narrower than HSE06's, which may itself be too wide."], "caution": "Some of these results are doubtful; see the notes after them.", "structure": {"cell": {"a": 8.23, "c": 5.162}, "sites": [["La", "3e", 0.4221, 0, 0], ["Pd", "1a", 0, 0, 0], ["Ga", "2d", "1/3", "2/3", 0.4696], ["Ga", "3f", 0.7586, 0, 0.5], ["O", "2d", "1/3", "2/3", 0.8193], ["O", "6g", 0.0814, 0.2206, 0.7615], ["O", "6g", 0.1475, 0.6905, 0.305]], "relaxed_in": "r²SCAN", "starting_structure": "a guess, made by putting other elements into another crystal's structure, and relaxing or resizing it with learned potentials"}, "values": {"net_doping_per_cm3": [1e+18, 1e+19, 1e+20, 1e+21], "seebeck_coefficient_microvolt_per_K": {"300 K": [-752, -554, -355, -154], "600 K": [-793, -594, -395, -194], "900 K": [-809, -610, -412, -210]}, "seebeck_coefficient_with_scattering_by_density_of_states_microvolt_per_K": {"300 K": [-757, -559, -362, -176], "600 K": [-813, -615, -416, -216], "900 K": [-822, -624, -425, -222]}, "seebeck_coefficient_by_axis_microvolt_per_K": {"a": {"300 K": [-730, -531, -333, -134], "600 K": [-772, -573, -375, -173], "900 K": [-791, -592, -394, -192]}, "c": {"300 K": [-754, -556, -357, -156], "600 K": [-794, -596, -397, -196], "900 K": [-810, -612, -413, -211]}}, "conductivity_over_relaxation_time_1e18_per_ohm_m_s": {"300 K": [0.0043, 0.043, 0.43, 3.9], "600 K": [0.0033, 0.033, 0.32, 3.0], "900 K": [0.0027, 0.027, 0.27, 2.5]}, "conductivity_over_relaxation_time_by_axis_1e18_per_ohm_m_s": {"a": {"300 K": [0.00059, 0.0059, 0.058, 0.49], "600 K": [0.00038, 0.0038, 0.038, 0.33], "900 K": [0.00029, 0.0029, 0.028, 0.26]}, "c": {"300 K": [0.012, 0.12, 1.2, 11], "600 K": [0.009, 0.09, 0.9, 8.4], "900 K": [0.0075, 0.075, 0.75, 7.1]}}, "fermi_level_above_the_conduction_band_bottom_eV": {"300 K": [-0.18, -0.12, -0.06, 0.01], "600 K": [-0.4, -0.28, -0.16, -0.03], "900 K": [-0.62, -0.44, -0.26, -0.07]}, "conductivity_mass_in_electron_masses": {"300 K": [6.6, 6.6, 6.6, 7.3], "600 K": [8.6, 8.6, 8.7, 9.3], "900 K": [10, 10, 10, 11]}, "seebeck_mass_in_electron_masses": {"300 K": [7.4, 7.4, 7.3, 6.3], "600 K": [5.1, 5.1, 5.0, 4.6], "900 K": [3.8, 3.8, 3.8, 3.5]}, "highest_power_factor_over_relaxation_time_1e10_W_per_m_K2_s": {"300 K": 9.6, "600 K": 11, "900 K": 11}, "doping_at_that_power_factor_per_cm3": {"300 K": 7e+20, "600 K": 1e+21, "900 K": 1e+21}, "seebeck_coefficient_at_that_power_factor_microvolt_per_K": {"300 K": -188, "600 K": -194, "900 K": -210}, "gap_of_these_bands_eV": 2.23}, "ground_state": {"method": "r²SCAN", "program": "dft", "energy_above_hull_meV_per_atom": 0, "magnetic_order": "none"}, "notes_on_the_results": {"notes": ["The electrons are so heavy that they may hop rather than move in bands, which the calculation assumes.", "The bands have a gap of 2.23 eV, against a gap of 2.27 eV without spin–orbit coupling. r²SCAN puts empty f bands too low and filled ones too high, so these results would be unreliable if the narrow f bands of La lay near a band edge, which this calculation doesn't tell.", "Within 0.3 eV of their bottom, the conduction bands have minima at a point near k = (0.33, 0.33, 0.29) (2 valleys, in one spin–orbit branch), at a point near k = (0.33, 0.33, 0.28) (2 valleys, in one spin–orbit branch, 0.02 eV higher), at A (one valley, in one spin–orbit branch, 0.13 eV higher), at A (one valley, in one spin–orbit branch, 0.16 eV higher) and further off at other points. Here k is in the reciprocal axes of the conventional cell. Valleys with a barrier of under 15 meV between them count as one. Where the coupling parts the spins, a valley that is named for a point may lie beside it.", "The values without an axis are for grains of all orientations side by side. It can conduct under 5% as well in the plane of a and b as it does at best, so the coefficient there is of little use.", "The highest power factor is sought among the dopings of 10¹⁷ to 10²¹ per cm³ that give the coefficient the carriers' own sign, and leave the Fermi level within 0.5 eV of the gap. At 600 and 900 K it is still rising at one of those limits."]}, "run_times": {"this_property": ["r²SCAN+SOC single point with band energies, 2 runs (23 atoms, 36 k-points): 43 s (bands at 26 k-points) and 1.7 min (bands at 127 k-points) on 16 vCPUs (Intel Xeon).", "BoltzTraP2, band interpolation and Boltzmann transport (23 atoms, 24 bands, 113 irreducible k-points): 6 s on 4 vCPUs (Intel Xeon).", "BoltzTraP2, band interpolation and search for valleys (23 atoms, 24 bands, 113 irreducible k-points): 2 s on 4 vCPUs (Intel Xeon).", "Together these used 39 vCPU-minutes."]}}